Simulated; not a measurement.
{"formula": "Ca2MnPd7P3", "space_group": "I-4m2", "property": "Bader charges", "method": {"name": "r²SCAN, with Bader's analysis of the density", "program": "our DFT code", "known_error": "In our tests on over 100 crystals, our DFT code's and VASP's mean charges of an element differed by 0.01 e in the median, and by about 0.3 e at most, in perchlorates, where our DFT code's match a calculation with all the electrons."}, "notes": ["Sites are numbered by element in the order of the structure's list, and are given only where an element's atoms differ by 0.05 e or more.", "A Bader charge is not an oxidation state: in a salt it's usually smaller, and in an alloy it also counts how the atoms share the space.", "Our own script averages the atoms' charges, and gives any maximum of the density on a bond between two like atoms of a non-metal or metalloid to those atoms.", "Electrons between the atoms, as in an electride, count as an atom's unless the density has a maximum there.", "The remaining notes are on the crystal's structure and ground state.", "r²SCAN can give a metal moments that are too large, or that the real one lacks, and can choose the wrong order."], "caution": "The crystal's structure or ground state is in some doubt; see the notes after the results.", "values": {"mean_charges_e": {"Ca": 1.44, "Mn": 0.94, "Pd": -0.36, "P": -0.43}, "charges_of_unlike_sites_e": {"Pd1": -0.35, "Pd2": -0.46, "Pd3": -0.31, "Pd4": -0.31, "P1": -0.54, "P2": -0.38}, "mean_basin_volumes_Å3": {"Ca": 12.8, "Mn": 11.6, "Pd": 18.6, "P": 17.2}}, "structure": {"cell": {"a": 4.084, "c": 26.231}, "sites": [["Ca", "4e", 0, 0, 0.1642], ["Mn", "2a", 0, 0, 0], ["Pd", "2b", 0, 0, 0.5], ["Pd", "4e", 0, 0, 0.2907], ["Pd", "4f", 0, 0.5, 0.0717], ["Pd", "4f", 0, 0.5, 0.5727], ["P", "2c", 0, 0.5, 0.25], ["P", "4e", 0, 0, 0.3793]], "relaxed_in": "r²SCAN", "starting_structure": "a calculated one, made by putting other elements into a structure from the Materials Project or the Crystallography Open Database and relaxing it with the learned potential PET-OMat"}, "ground_state": {"method": "r²SCAN", "program": "our DFT code", "energy_above_hull_meV_per_atom": 0, "magnetic_order": "antiferromagnetic", "kind_of_order_is_decided_in_this_method": false}, "notes_on_the_results": {"notes": ["The remaining notes are on the crystal's structure and ground state.", "The magnetic order is undecided, since the lowest states are too close to rank with confidence."]}, "run_times": {"this_property": ["Our DFT code, r²SCAN single point with Bader charges (26 atoms, 200 k-points, spin-polarised): 99 s on 16 vCPUs (AMD EPYC)."]}}